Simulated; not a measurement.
{"formula": "Rb2Zn3S4", "space_group": "Ibam", "property": "electric field gradients and quadrupole couplings", "method": {"name": "r²SCAN", "program": "dft", "known_error": "In our tests on 74 crystals, 83 quadrupole couplings of various elements lay typically 10% from the measured ones, and within 25% four times in five, though small ones can be far off."}, "notes": ["The gradients are for atoms at rest. Vzz is the tensor's principal value of largest size. A coupling is the size of eQVzz/h, for the isotope's tabulated quadrupole moment Q (Stone, IAEA, INDC(NDS)-0833, 2021). A site's number counts its element's sites in the structure's order.", "The remaining notes are on the crystal's structure and ground state.", "The gap in r²SCAN is typically 20 to 30% too narrow, by our tests."], "caution": "Some of these results are doubtful; see the notes after them.", "structure": {"cell": {"a": 5.747, "b": 11.108, "c": 13.54}, "sites": [["Rb", "8j", 0.2337, 0.379, 0], ["Zn", "4a", 0, 0, 0.25], ["Zn", "8g", 0, 0.2754, 0.25], ["S", "16k", 0.2218, 0.1326, 0.1517]], "relaxed_in": "r²SCAN", "starting_structure": "a calculated one from the Materials Project"}, "values": {"sites": {"Rb": {"Vzz_1e21_V_per_m2": 1.67, "asymmetry": 0.45, "isotope": "87Rb", "quadrupole_coupling_size_MHz": 5.38, "highest_NQR_line_MHz": 2.78}, "Zn1": {"Vzz_1e21_V_per_m2": -1.02, "asymmetry": 0.51, "Vzz_axis": "along b", "isotope": "67Zn", "quadrupole_coupling_size_MHz": 3.01, "highest_NQR_line_MHz": 0.863}, "Zn2": {"Vzz_1e21_V_per_m2": -3.85, "asymmetry": 0.55, "Vzz_axis": "at 26° to its shortest bond (to S)", "isotope": "67Zn", "quadrupole_coupling_size_MHz": 11.3, "highest_NQR_line_MHz": 3.23}, "S": {"Vzz_1e21_V_per_m2": 3.64, "asymmetry": 0.82, "isotope": "33S", "quadrupole_coupling_size_MHz": 6.11, "highest_NQR_line_MHz": 3.38}}}, "ground_state": {"method": "r²SCAN", "program": "dft", "energy_above_hull_meV_per_atom": 0, "magnetic_order": "none"}, "notes_on_the_results": {"notes": ["Where the asymmetry is near 1, Vzz's sign and axis say little."]}, "run_times": {"this_property": ["r²SCAN single point with electric field gradients (18 atoms, 135 k-points): 11 s on 16 vCPUs (AMD EPYC)."]}}